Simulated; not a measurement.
{"formula": "PtB2S4O16", "space_group": "P-1", "property": "electronic permittivity and Born charges", "method": {"name": "HSE06 perturbation theory, with the ions held, on the structure from r²SCAN+rVV10", "program": "dft", "known_error": "In our tests of HSE06 on 19 crystals without moments, the electronic permittivity was typically 2% from the measured one, and at worst 35% too low."}, "notes": ["The indices and the reflectance, at normal incidence, hold well below the gap and above the vibrations, and the polarisability is by Clausius and Mossotti's relation. A single permittivity is a mean over directions, and the single index and the reflectance follow from the mean electronic permittivity. The principal indices are listed lowest first, and the birefringence is their spread.", "Tensors have x along a and y in the plane of a and b, and a Born tensor is that of the atom at its site's listed position, with a row for each direction of the field. An element's sites are numbered in the structure's order.", "The structure's stability wasn't tested in HSE06.", "The values leave out spin–orbit coupling.", "The remaining notes are on the crystal's structure and ground state.", "In our tests on compounds of Rh, Ir, Pd, Pt or Au with oxygen or a halogen, the gap in r²SCAN+rVV10 was typically 30 to 50% narrower than HSE06's, which may itself be too wide.", "With spin–orbit coupling a gap in r²SCAN+rVV10 is usually too narrow, so it needn't be nearer the real one than the gap without."], "caution": "The crystal's structure or ground state is in some doubt; see the notes after the results.", "structure": {"cell": {"a": 5.354, "b": 7.218, "c": 7.866, "alpha": 73.12, "beta": 82.62, "gamma": 98.62}, "sites": [["Pt", "1a", 0, 0, 0], ["B", "2i", 0.0966, 0.2844, 0.4789], ["S", "2i", 0.0713, 0.4258, 0.7651], ["S", "2i", 0.2674, 1.031, 0.3193], ["O", "2i", 0.064, 0.0878, 0.2146], ["O", "2i", 0.1113, 0.4421, 0.3099], ["O", "2i", 0.1184, 0.749, 0.1127], ["O", "2i", 0.1704, 0.8197, 0.4523], ["O", "2i", 0.2068, 0.3709, 0.6076], ["O", "2i", 0.2757, 0.1589, 0.4433], ["O", "2i", 0.2608, 0.515, 0.8416], ["O", "2i", 0.5144, 1.0416, 0.2263]], "relaxed_in": "r²SCAN+rVV10", "starting_structure": "a guess, made by putting other elements into another crystal's structure, and relaxing or resizing it with learned potentials"}, "values": {"electronic_permittivity": 2.57, "refractive_index": 1.6, "principal_refractive_indices": [1.523, 1.62, 1.658], "birefringence": 0.135, "reflectance_below_the_gap": 0.053, "electronic_polarisability_Å3_per_formula_unit": 23.2, "electronic_permittivity_tensor": [[2.36, -0.03, 0.12], [-0.03, 2.64, -0.03], [0.12, -0.03, 2.7]], "born_charges_e": [{"site": "Pt", "mean": 1.76, "tensor": [[1.04, -0.18, 0.73], [-0.44, 1.85, 0.14], [0.96, 0.09, 2.38]]}, {"site": "B", "mean": 2.75, "tensor": [[2.01, -0.38, 0.37], [-0.08, 3.21, -0.43], [-0.39, 0.32, 3.03]]}, {"site": "S1", "mean": 3.74, "tensor": [[2.71, -0.13, 0.52], [-0.1, 4.32, -0.52], [-0.05, -0.62, 4.2]]}, {"site": "S2", "mean": 3.75, "tensor": [[3.67, -0.21, -0.15], [0.51, 3.71, 0.39], [0.81, -0.18, 3.85]]}, {"site": "O1", "mean": -1.36, "tensor": [[-1.42, -0.05, -0.67], [-0.33, -0.8, -0.5], [-1.15, -0.29, -1.85]]}, {"site": "O2", "mean": -1.68, "tensor": [[-1.33, 0.66, -0.78], [0.91, -1.83, 1.1], [-0.71, 0.82, -1.89]]}, {"site": "O3", "mean": -1.32, "tensor": [[-0.6, 0.1, -0.14], [-0.2, -1.89, 0.88], [0.19, 1.06, -1.46]]}, {"site": "O4", "mean": -1.52, "tensor": [[-1.18, -0.27, 0.26], [-0.6, -1.8, 0.75], [0.49, 0.75, -1.58]]}, {"site": "O5", "mean": -1.56, "tensor": [[-0.81, 0, -0.06], [-0.02, -1.69, -0.75], [0.09, -0.9, -2.17]]}, {"site": "O6", "mean": -1.65, "tensor": [[-1.2, 0.52, 0.19], [0.53, -2.29, -0.85], [0.25, -0.89, -1.44]]}, {"site": "O7", "mean": -1.01, "tensor": [[-0.92, -0.26, -0.2], [-0.32, -1.16, -0.07], [-0.19, -0.06, -0.97]]}, {"site": "O8", "mean": -1.03, "tensor": [[-1.43, 0.11, 0.28], [-0.07, -0.73, -0.07], [0.17, -0.04, -0.92]]}]}, "ground_state": {"method": "r²SCAN+rVV10", "program": "dft", "energy_above_hull_meV_per_atom": 6, "magnetic_order": "none"}, "notes_on_the_results": {"notes": ["Light that passes straight through the layers has indices of 1.619 and 1.657, which differ by 0.039.", "The remaining notes are on the crystal's structure and ground state.", "The crystal's relaxation moved far from the starting structure."]}, "run_times": {"this_property": ["HSE06 single point (23 atoms, 24 k-points): 21 s on 16 vCPUs (AMD EPYC).", "HSE06 DFPT permittivity and Born charges with their ground state (23 atoms, 24 k-points, further k-points of its own for the field's response): 2.3 min on 16 vCPUs (AMD EPYC).", "Together these used 42 vCPU-minutes."]}}